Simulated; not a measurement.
{"formula": "HoNi4B", "space_group": "P6/mmm", "property": "electric field gradients and quadrupole couplings", "method": {"name": "r²SCAN", "program": "our DFT code", "known_error": "In our tests on 74 crystals, 83 quadrupole couplings of various elements lay typically 10% from the measured ones, and within 25% four times in five, though small ones can be far off."}, "notes": ["The gradients are for atoms at rest. Vzz is the tensor's principal value of largest size. A coupling is the size of eQVzz/h, for the isotope's tabulated quadrupole moment Q (Stone, IAEA, INDC(NDS)-0833, 2021). A site's number counts its element's sites in the structure's order.", "In our tests on five metals of lanthanides with 4f in the core, each relaxed in both codes, our DFT code's and VASP's gradients at atoms other than the lanthanide and Pt differed by up to a quarter, and small ones and their asymmetries by more.", "Any hyperfine field from the 4f moments of Ho is left out.", "The remaining notes are on the crystal's structure and ground state.", "Ho is calculated as trivalent, with its 4f electrons held in the core, so their moment and levels are left out. Its PAW file is pslibrary's, regenerated with an added f projector that was set by agreement with VASP."], "caution": "Some of these results are doubtful; see the notes after them.", "structure": {"cell": {"a": 4.916, "c": 6.88}, "sites": [["Ho", "1a", 0, 0, 0], ["Ho", "1b", 0, 0, 0.5], ["Ni", "2c", "1/3", "2/3", 0], ["Ni", "6i", 0.5, 0, 0.2913], ["B", "2d", "1/3", "2/3", 0.5]], "relaxed_in": "r²SCAN", "starting_structure": "a measured one from the Crystallography Open Database"}, "values": {"sites": {"Ho1": {"Vzz_1e21_V_per_m2": null}, "Ho2": {"Vzz_1e21_V_per_m2": null}, "Ni1": {"Vzz_1e21_V_per_m2": -0.63, "asymmetry": 0.0, "isotope": "61Ni", "quadrupole_coupling_size_MHz": 2.47, "highest_NQR_line_MHz": 1.23}, "Ni2": {"Vzz_1e21_V_per_m2": -3.77, "asymmetry": 0.14, "isotope": "61Ni", "quadrupole_coupling_size_MHz": 14.8, "highest_NQR_line_MHz": 7.4}, "B": {"Vzz_1e21_V_per_m2": -0.59, "asymmetry": 0.0, "Vzz_axis": "along c", "isotope": "11B", "quadrupole_coupling_size_MHz": 0.574, "highest_NQR_line_MHz": 0.287}}}, "ground_state": {"method": "r²SCAN", "program": "our DFT code", "energy_above_hull_meV_per_atom": 0, "magnetic_order_without_4f_moments": "none"}, "notes_on_the_results": {"notes": ["In 10²¹ V/m², Vzz comes out as +14.2 (asymmetry 0.00) at Ho1 and +17.6 (asymmetry 0.00) at Ho2. That isn't given as a value, since the 4f electrons are frozen as a round shell, which leaves out their own gradient.", "By Löwdin's projections, B's p orbital along the axis of Vzz holds 1.02 electrons, and the two across it 0.90 each on average. These counts move charge from anions to cations, so they compare only between sites with like neighbours, and to about 0.03 electron. In our tests an imbalance of under 0.2 electron followed the gradient poorly.", "The gradient at Ni1 and Ni2 is less sure than the known error says. In our repeats of gradients over 0.3 × 10²¹ V/m² that passed our other checks, our DFT code's and VASP's sizes differed by over a quarter at 17 of 48 sites of Ni and 12 of 44 of Ir, against 4% of all others.", "At Ni1 and Ni2, a coarser mesh of k-points may change the gradient by up to a quarter, or by 0.04 × 10²¹ V/m² where it is small."]}, "run_times": {"this_property": ["Our DFT code, r²SCAN single point with electric field gradients (12 atoms, 1,690 k-points): 15 s on 16 vCPUs (AMD EPYC).", "Our DFT code, r²SCAN single point with electric field gradients (12 atoms, 700 k-points): 22 s on 4 vCPUs (AMD EPYC).", "Our DFT code, r²SCAN single point (12 atoms, 700 k-points): 35 s on 4 vCPUs (AMD EPYC).", "Together these used 7.8 vCPU-minutes."]}}